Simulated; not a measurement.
{"formula": "CrPd3Pt4", "space_group": "I4/mmm", "property": "orbital make-up of the electronic states", "method": {"name": "r²SCAN, with Löwdin's projections of the states", "program": "our DFT code", "known_error": "In our tests on 61 crystals, our DFT code and VASP agreed within 0.05 eV on a centre and 1 point on a share nine times in ten, but another choice of orbitals often changes a share by 10 to 60% of itself, and typically moves a centre by 0.1 eV, or by 0.3 for an early metal's d and 0.7 for a metal's p."}, "notes": ["Our DFT code projects the states on free atoms' orbitals, made orthogonal by Löwdin's method, and our own script averages over energy, so counts and shares are approximate.", "A shell's centre is the mean energy of the middle 80% of its filled states, over all its element's atoms, and its marks are the means around their 10% and 90% points. Its count includes its share of the bonds, so a formally empty shell has one too.", "Energies are from the Fermi level, and states are counted down to −12 eV, or −17 for Cr 3d. A shell may have gaps between its marks, so its centre is a mean and needn't be a level. Weight in a distant band can pull a mark far out, and the centre too.", "Densities of states are of both spins, and are converged to about 5%, except beside narrow peaks and in dips. Those at the Fermi level are averaged over about 0.1 eV, so beside a steep edge they take in its tail.", "The rest of the states lies in shells that aren't named, such as most elements' outer s, or in no orbital, as between the atoms. Most metals' empty p shells aren't projected on, so their neighbours' counts and shares take in part of that weight.", "These states are calculated without spin–orbit coupling, which would split Pt 5d.", "The remaining notes are on the crystal's structure and ground state.", "r²SCAN puts the magnetic metals Cr, Fe and Co too low in energy beside many of their compounds, so one that has been made can seem unstable, most of all where that element is among its competing phases.", "r²SCAN can give a metal moments that are too large, or that the real one lacks, and can choose the wrong order."], "structure": {"cell": {"a": 3.896, "c": 15.699}, "sites": [["Cr", "2a", 0, 0, 0], ["Pd", "2b", 0, 0, 0.5], ["Pd", "4e", 0, 0, 0.2515], ["Pt", "8g", 0, 0.5, 0.1213]], "relaxed_in": "r²SCAN", "starting_structure": "a calculated one from the Alexandria database"}, "values": {"filled_shells": {"Cr 3d": {"electrons_per_atom": 4.8, "centre_eV": -2.1, "lower_mark_eV": -5.1, "upper_mark_eV": -0.3}, "Pd 4d": {"electrons_per_atom": 9.2, "centre_eV": -2.88, "lower_mark_eV": -5.4, "upper_mark_eV": -0.7}, "Pt 5d": {"electrons_per_atom": 8.9, "centre_eV": -3.32, "lower_mark_eV": -5.6, "upper_mark_eV": -0.8}}, "states_at_the_fermi_level_per_eV_per_atom": 1.27, "mean_states_per_eV_per_atom_in_ranges_from_the_fermi_level": {"−1.5 to 0 eV": 1.38, "−0.3 to 0 eV": 1.37, "0 to 0.3 eV": 1.02, "0 to 1.5 eV": 0.54}, "shares_at_the_fermi_level_percent": {"Pt 5d": 45, "Pd 4d": 35, "Cr 3d": 13, "the rest": 7}, "states_at_the_fermi_level_per_eV_per_atom_of_its_element": {"Cr 3d": 1.32, "Pd 4d": 1.2, "Pt 5d": 1.16}}, "ground_state": {"method": "r²SCAN", "program": "our DFT code", "energy_above_hull_meV_per_atom": 7, "magnetic_order": "ferromagnetic"}, "notes_on_the_results": {"notes": ["Within 1.5 eV of the Fermi level the density of states, per eV and atom and averaged over about 0.1 eV, is highest (1.54) at −1.45 eV. Within 1.5 eV of the Fermi level it is lowest (0.30) at +1.15 eV."]}, "run_times": {"this_property": ["Our DFT code, r²SCAN single point with density of states, 2 runs (8 atoms, 17×17×17 k-mesh for the density of states, spin-polarised): 48 s (9×9×9 k-mesh) and 88 s (14×14×14 k-mesh) on 16 vCPUs (AMD EPYC)."]}}